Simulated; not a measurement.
{"formula": "Ti4In2C", "space_group": "I4_1/amd", "property": "magnetic moments under pressure", "method": {"name": "r²SCAN, from cells of slightly less and more volume with the shape and atoms relaxed, at 0 K", "program": "dft", "known_error": "In our tests of r²SCAN on three strongly magnetic metals, the net moment's fall with pressure was within 12% of the measured one in two of them, but three times too small in YFe₂, and in 29 crystals whose d ln m/d ln V was 1 or more, another meta-GGA found no magnetic order in half, and typically differed by a factor of two in the rest."}, "notes": ["The remaining notes are on the crystal's structure and ground state.", "r²SCAN can give a metal moments that are too large, or that the real one lacks, and can choose the wrong order."], "values": {"log_moment_slope_with_log_volume": 0.95, "hydrostatic_bulk_modulus_GPa": 126}, "structure": {"origin_choice": 2, "cell": {"a": 4.208, "c": 25.806}, "sites": [["Ti", "8e", 0, 0.25, 0.1228], ["Ti", "8e", 0, 0.25, 0.7919], ["In", "8e", 0, 0.25, 0.2945], ["C", "4a", 0, 0.75, 0.125]], "relaxed_in": "r²SCAN", "starting_structure": "a calculated one, made by putting other elements into a structure from the Materials Project or the Crystallography Open Database and relaxing it with the learned potential PET-OMat"}, "ground_state": {"method": "r²SCAN", "program": "dft", "energy_above_hull_meV_per_atom": 29, "magnetic_order": "ferromagnetic"}, "notes_on_the_results": {"notes": ["With 2% less and more volume (steps of 0.02 in ln V), and the shape and atoms relaxed, in the same magnetic order, the pressure changes by +2.65 and −2.40 GPa, which is a bulk modulus of 126 GPa. Each 1% of volume changes a by 0.25% and c by 0.50%.", "The integral of the spin density's size, which is 0.24 μB per atom, changes by −1.77% when squeezed and by +2.02% when stretched, so d ln m/d ln V is 0.95. The net moment changes by −0.021 and +0.027 μB per formula unit."]}, "run_times": {"this_property": ["r²SCAN relaxation in a fixed cell, 7 runs (14 atoms, 400 k-points, spin-polarised): from 20 s to 1.7 min (both of those: 3 steps) on 16 vCPUs, summing to 6.2 min."]}}